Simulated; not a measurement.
{"formula": "Hg(AsF6)F", "space_group": "P2_1/c", "property": "orbital make-up of the electronic states", "method": {"name": "r²SCAN+rVV10, with Löwdin's projections of the states", "program": "our DFT code", "known_error": "In our tests on 61 crystals, our DFT code and VASP agreed within 0.05 eV on a centre and 1 point on a share nine times in ten, but another choice of orbitals often changes a share by 10 to 60% of itself, and typically moves a centre by 0.1 eV, or by 0.3 for an early metal's d and 0.7 for a metal's p."}, "notes": ["Our DFT code projects the states on free atoms' orbitals, made orthogonal by Löwdin's method, and our own script averages over energy, so counts and shares are approximate.", "A shell's centre is the mean energy of the middle 80% of its filled states, over all its element's atoms, and its marks are the means around their 10% and 90% points. Its count includes its share of the bonds, so a formally empty shell has one too.", "What a shell has below the lowest energy that is counted, as in the 2s bands of N, O and F, is left out, so its count can be short.", "Energies are from the valence-band top, and states are counted down to −12 eV, or −17 for Hg 5d and As 4s. A shell may have gaps between its marks, so its centre is a mean and needn't be a level. Weight in a distant band can pull a mark far out, and the centre too.", "The shares of the highest filled and the lowest empty state are means over any states that are degenerate with them. Those within 0.3 eV can differ, since a flatter band nearby can outweigh that state.", "These states are calculated without spin–orbit coupling, which would split Hg 5d.", "The remaining notes are on the crystal's structure and ground state.", "The gap of a halide in r²SCAN+rVV10 is typically 25 to 35% too narrow, by our tests.", "With spin–orbit coupling a gap in r²SCAN+rVV10 is usually too narrow, so it needn't be nearer the real one than the gap without."], "caution": "Some of these results are doubtful; see the notes after them.", "structure": {"cell": {"a": 7.121, "b": 9.446, "c": 7.824, "beta": 107.1}, "sites": [["Hg", "4e", 0.1972, 0.2503, 0.4087], ["As", "4e", 0.3232, 0.5691, 0.6989], ["F", "4e", 0.1521, -0.002, 0.3004], ["F", "4e", 0.1926, 0.7269, 0.6615], ["F", "4e", 0.1457, 0.1804, 0.6437], ["F", "4e", 0.1795, -0.0087, -0.0104], ["F", "4e", 0.4695, 0.6285, 0.9033], ["F", "4e", 0.4372, 0.0956, 0.2325], ["F", "4e", 0.4909, 0.6325, 0.5958]], "relaxed_in": "r²SCAN+rVV10", "starting_structure": "a measured one from the Crystallography Open Database"}, "values": {"filled_shells": {"Hg 5d": {"electrons_per_atom": 9.9, "centre_eV": -3.32, "lower_mark_eV": -4.9, "upper_mark_eV": -1.0}, "As 4s": {"electrons_per_atom": 0.6, "centre_eV": -9.18, "lower_mark_eV": -9.3, "upper_mark_eV": -9.1}, "As 4p": {"electrons_per_atom": 0.9, "centre_eV": -5.39, "lower_mark_eV": -5.8, "upper_mark_eV": -3.7}, "F 2p": {"electrons_per_atom": 5.6, "centre_eV": -2.46, "lower_mark_eV": -5.5, "upper_mark_eV": -0.9}}, "shares_within_0.3_eV_of_the_valence_band_top_percent": {"F 2p": 60, "Hg 5d": 32, "the rest": 7}, "shares_within_0.3_eV_of_the_conduction_band_bottom_percent": {"F 2p": 15, "As 4s": 7, "Hg 5d": 2, "the rest": 76}, "shares_of_the_highest_filled_state_percent": {"F 2p": 57, "Hg 5d": 34, "the rest": 9}, "shares_of_the_lowest_empty_state_percent": {"F 2p": 14, "As 4s": 7, "Hg 5d": 2, "the rest": 77}}, "ground_state": {"method": "r²SCAN+rVV10", "program": "our DFT code", "energy_above_hull_meV_per_atom": 0, "magnetic_order": "none"}, "notes_on_the_results": {"notes": ["The rest of the states lies in shells that aren't named, such as most elements' outer s, or in no orbital, as between the atoms. At the conduction-band bottom it is so large that the named shells are a poor description. Most metals' empty p shells aren't projected on, so their neighbours' counts and shares take in part of that weight.", "The remaining notes are on the crystal's structure and ground state.", "Its volume ends 6% smaller than in the measured structure from which it began. The calculation leaves out thermal and zero-point expansion.", "The ground state's band edges weren't searched for again with spin–orbit coupling, so its gap with that may be too wide."]}, "run_times": {"this_property": ["Our DFT code, r²SCAN+rVV10 single point with density of states (36 atoms, 48 k-points, 384-point k-mesh for the density of states): 86 s on 16 vCPUs (AMD EPYC)."]}}